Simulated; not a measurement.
{"formula": "CoVS3", "space_group": "P2_1/m", "property": "infrared spectrum", "method": {"name": "r²SCAN+rVV10, from the harmonic vibrations at Γ and the Born charges, with those charges from Berry phases, and with the electronic permittivity in HSE06", "program": "dft", "known_error": "In our tests of r²SCAN on 200 measured infrared and Raman lines of 41 crystals, half of the frequencies were within 1.6% and nine in ten within 7%, soft ones worst, but no intensity was compared with a measurement; none of those tests was on a magnet."}, "notes": ["In our tests HSE06's electronic permittivity was 5% below the measured one in MnO, and 7 to 25% below PBEsol+U's in four oxides.", "By symmetry, the optical modes are 10Ag + 5Bg, seen in Raman spectra alone; and 4Au + 8Bu, seen in infrared spectra alone.", "Only a few kinds of bond are examined in naming a mode's motion, so it may also stretch others.", "The magnetic order has less symmetry than the atoms, and the modes are averaged over its domains, so any splitting that it causes is left out.", "The lines are at their harmonic, transverse frequencies. Stability away from Γ wasn't calculated. Intensities are areas, averaged over directions and for a mole of the formula as it's written. A relative one has the largest as 100, and is null where symmetry forbids the line. Brackets give the direction of the field that is absorbed. Only the main shares of the kinetic energy are given.", "The remaining notes are on the crystal's structure and ground state.", "Without a U, the gap in r²SCAN+rVV10 of a compound with moments on an open d shell can be several times too narrow.", "r²SCAN+rVV10 can choose the wrong magnetic order, or give one to a crystal that really has none."], "caution": "The crystal's structure or ground state is in some doubt; see the notes after the results.", "structure": {"cell": {"a": 5.928, "b": 3.308, "c": 8.792, "beta": 116.33}, "sites": [["Co", "2e", 0.2454, 0.25, 0.5101], ["V", "2e", 0.0187, 0.25, 0.156], ["S", "2e", 0.2613, 0.25, 1.0054], ["S", "2e", 0.6824, 0.25, 0.6482], ["S", "2e", 0.829, 0.25, 0.3513]], "relaxed_in": "r²SCAN+rVV10", "starting_structure": "a calculated one from the Alexandria database"}, "values": {"infrared_active_lines": 12, "strongest_line_cm-1": 316, "its_intensity_km_per_mol": 206, "total_intensity_km_per_mol": 846, "highest_polar_longitudinal_frequency_cm-1": 418, "lines": [{"frequency_cm-1": 125, "symmetry": "Au (∥ b)", "relative_intensity": 0, "raman_active": false, "kinetic_energy": "S 35%, V 35%, Co 31%"}, {"frequency_cm-1": 128, "symmetry": "Bu (⊥ b)", "relative_intensity": 5, "raman_active": false, "kinetic_energy": "S 42%, V 29%, Co 29%"}, {"frequency_cm-1": 140, "symmetry": "Ag", "relative_intensity": null, "raman_active": true, "kinetic_energy": "V 52%, S 47%"}, {"frequency_cm-1": 153, "symmetry": "Bg", "relative_intensity": null, "raman_active": true, "kinetic_energy": "V 69%, S 31%"}, {"frequency_cm-1": 163, "symmetry": "Bu (⊥ b)", "relative_intensity": 55, "raman_active": false, "kinetic_energy": "V 46%, Co 32%, S 22%"}, {"frequency_cm-1": 179, "symmetry": "Ag", "relative_intensity": null, "raman_active": true, "kinetic_energy": "V 51%, Co 27%, S 22%"}, {"frequency_cm-1": 188, "symmetry": "Bg", "relative_intensity": null, "raman_active": true, "kinetic_energy": "Co 66%, S 33%"}, {"frequency_cm-1": 193, "symmetry": "Ag", "relative_intensity": null, "raman_active": true, "kinetic_energy": "Co 49%, V 32%, S 20%"}, {"frequency_cm-1": 253, "symmetry": "Ag", "relative_intensity": null, "raman_active": true, "kinetic_energy": "S 56%, Co 41%"}, {"frequency_cm-1": 260, "symmetry": "Bu (⊥ b)", "relative_intensity": 66, "raman_active": false, "kinetic_energy": "S 78%", "motion": "stretches V–S and Co–S"}, {"frequency_cm-1": 265, "symmetry": "Au (∥ b)", "relative_intensity": 12, "raman_active": false, "kinetic_energy": "S 92%", "motion": "stretches Co–S and V–S"}, {"frequency_cm-1": 277, "symmetry": "Bg", "relative_intensity": null, "raman_active": true, "kinetic_energy": "S 97%"}, {"frequency_cm-1": 288, "symmetry": "Ag", "relative_intensity": null, "raman_active": true, "kinetic_energy": "S 61%, Co 37%", "motion": "stretches Co–S"}, {"frequency_cm-1": 294, "symmetry": "Bg", "relative_intensity": null, "raman_active": true, "kinetic_energy": "S 71%, V 28%", "motion": "stretches V–S"}, {"frequency_cm-1": 295, "symmetry": "Bu (⊥ b)", "relative_intensity": 66, "raman_active": false, "kinetic_energy": "S 74%", "motion": "stretches V–S"}, {"frequency_cm-1": 302, "symmetry": "Au (∥ b)", "relative_intensity": 65, "raman_active": false, "kinetic_energy": "S 66%, V 34%", "motion": "stretches V–S"}, {"frequency_cm-1": 308, "symmetry": "Ag", "relative_intensity": null, "raman_active": true, "kinetic_energy": "S 79%, V 19%", "motion": "stretches V–S"}, {"frequency_cm-1": 316, "symmetry": "Bu (⊥ b)", "relative_intensity": 100, "raman_active": false, "kinetic_energy": "S 74%, Co 22%", "motion": "stretches Co–S"}, {"frequency_cm-1": 329, "symmetry": "Ag", "relative_intensity": null, "raman_active": true, "kinetic_energy": "S 68%, Co 30%", "motion": "stretches Co–S"}, {"frequency_cm-1": 346, "symmetry": "Bu (⊥ b)", "relative_intensity": 13, "raman_active": false, "kinetic_energy": "S 75%, Co 24%", "motion": "stretches Co–S"}, {"frequency_cm-1": 351, "symmetry": "Ag", "relative_intensity": null, "raman_active": true, "kinetic_energy": "S 83%, V 16%", "motion": "stretches V–S"}, {"frequency_cm-1": 373, "symmetry": "Bg", "relative_intensity": null, "raman_active": true, "kinetic_energy": "S 67%, Co 32%", "motion": "stretches Co–S"}, {"frequency_cm-1": 375, "symmetry": "Au (∥ b)", "relative_intensity": 0, "raman_active": false, "kinetic_energy": "S 60%, Co 38%", "motion": "stretches Co–S"}, {"frequency_cm-1": 386, "symmetry": "Ag", "relative_intensity": null, "raman_active": true, "kinetic_energy": "S 84%, V 15%", "motion": "stretches V–S"}, {"frequency_cm-1": 393, "symmetry": "Bu (⊥ b)", "relative_intensity": 3, "raman_active": false, "kinetic_energy": "S 87%", "motion": "stretches Co–S and V–S"}, {"frequency_cm-1": 395, "symmetry": "Ag", "relative_intensity": null, "raman_active": true, "kinetic_energy": "S 80%", "motion": "stretches V–S and Co–S"}, {"frequency_cm-1": 413, "symmetry": "Bu (⊥ b)", "relative_intensity": 25, "raman_active": false, "kinetic_energy": "S 54%, V 44%", "motion": "stretches V–S"}]}, "ground_state": {"method": "r²SCAN+rVV10", "program": "dft", "energy_above_hull_meV_per_atom": 37, "magnetic_order": "antiferromagnetic"}, "notes_on_the_results": {"notes": ["The Born charges, as means over directions and each element's atoms, are −0.15 for Co, 2.05 for V and −0.63 for S. A line's dipole needn't follow from the mean Born charges, since their principal values run from −1.51 to 1.12 for Co, from 0.37 to 4.15 for V and from −2.68 to 0.56 for S.", "The remaining notes are on the crystal's structure and ground state.", "The crystal's relaxation moved far from the starting structure.", "The crystal's strongest bonds, judged by their lengths, formed layers before its relaxation, and now form a three-dimensional network."]}, "run_times": {"this_property": ["r²SCAN+rVV10 finite-difference Γ-point phonons with their ground state (10 atoms, 270 k-points, spin-polarised): 11 min on 16 vCPUs (Intel Xeon).", "r²SCAN+rVV10 single point with Berry-phase polarisation, 41 runs (10 atoms, 385 k-points, spin-polarised): 18 to 66 s each on 16 vCPUs (Intel Xeon), summing to 23 min.", "HSE06 single point (10 atoms, 60 k-points, spin-polarised): 72 s on 16 vCPUs (Intel Xeon).", "HSE06 DFPT permittivity and Born charges with their ground state (10 atoms, 60 k-points, 480-point k-mesh for the field's response in a reduced basis, 720-point k-mesh for the sum of the electric susceptibility, 16-point k-mesh for the exact exchange in that response, spin-polarised): 95 min on 32 vCPUs (Intel Xeon).", "Together these used 60 vCPU-hours."]}}